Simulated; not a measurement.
{"formula": "Ru3IrO8", "space_group": "Immm", "property": "core-level shift in X-ray photoemission", "of": {"line": "Ru 3d", "reference": "ruthenium, in space group 194"}, "method": {"name": "r²SCAN without spin–orbit coupling, with a core electron lifted to the Fermi level on one atom in a supercell of 48 atoms, and the valence electrons relaxed (ΔSCF). Our own script subtracts the reference crystal's result", "program": "VASP 6.6.1", "known_error": "Our only tests on magnets were ten lines of Fe, Co, Ni, NiO, Co₃Sn₂S₂, CuBi₂O₄ and VN (to which r²SCAN gives moments), of which divalent Cu's lay 1.5 eV below the measured one, and the others from 0.7 below to 0.4 above, while in ionic oxides without moments most lines were about 1 eV too high."}, "notes": ["The sites of Ru are numbered as the structure lists them, and a value without a site is the mean over its atoms.", "A positive shift is a higher binding energy than the reference's. The initial-state part is from the level's depth in the ground state, and the screening part is positive where the hole is screened less well than in the reference. Satellites, vibrations and surfaces are left out.", "The level's depth is from the crystal's own cell, and the screening part from two runs of the supercell with the same settings, with the hole and without. There the hole's atom is a species of its own, and the others may have softer PAW files.", "The reference was calculated at its measured structure.", "The remaining notes are on the crystal's structure and ground state.", "Without a U, r²SCAN can turn an insulating oxide or halide with moments into a metal.", "The magnetic orders were compared without spin–orbit coupling, which is strong on Ru, and can change which is lowest.", "r²SCAN can give a metal moments that are too large, or that the real one lacks, and can choose the wrong order."], "caution": "Some of these results are doubtful; see the notes after them.", "values": {"binding_energy_from_the_fermi_level_eV": 280.65, "binding_energy_shift_eV": 0.65, "initial_state_part_eV": 0.64, "screening_part_eV": 0.01, "binding_energy_from_the_fermi_level_by_site_eV": {"Ru1": 280.69, "Ru2": 280.63}, "binding_energy_shift_by_site_eV": {"Ru1": 0.69, "Ru2": 0.63}, "initial_state_part_by_site_eV": {"Ru1": 0.66, "Ru2": 0.62}, "screening_part_by_site_eV": {"Ru1": 0.03, "Ru2": 0.0}, "counted_from": "the Fermi level", "reference_counted_from": "the Fermi level"}, "structure": {"cell": {"a": 6.259, "b": 6.347, "c": 6.341}, "sites": [["Ru", "2a", 0, 0, 0], ["Ru", "4f", 0.2507, 0.5, 0], ["Ir", "2b", 0, 0.5, 0.5], ["O", "4i", 0, 0, 0.3058], ["O", "4j", 0.5, 0, 0.3061], ["O", "8n", 0.2496, 0.1941, 0]], "relaxed_in": "r²SCAN", "starting_structure": "an ordered model of a disordered alloy, made by putting other elements into a structure from the Materials Project or the Crystallography Open Database and relaxing it with the learned potential PET-OMat"}, "ground_state": {"method": "r²SCAN", "program": "our DFT code", "energy_above_hull_meV_per_atom": 0, "magnetic_order": "ferrimagnetic"}, "notes_on_the_results": {"notes": ["The spins were started in the crystal's ferrimagnetic order. The reference, ruthenium, is calculated with no moments allowed, so any shift includes what the moments themselves do. The calculated moment on Ru, if it is real, would split the line into a multiplet. That is left out, since the level is averaged over both spins, so a spectrum's tallest peak may lie elsewhere. The hole changes its atom's valence moment from 0.6 to 0.1 μB at Ru1 and from 0.5 to 0.1 μB at Ru2. A real line then has satellites, and this is the energy of its best screened part.", "A magnetic oxide or halide that has no gap here may be a false metal, whose orbitals can rearrange throughout the supercell once the hole lowers the symmetry, and so make the hole too cheap. A cell of 24 atoms gives the same cost within 0.1 eV, which shows no sign of such a rearrangement. It doesn't tell whether the real crystal has a gap."]}, "run_times": {"this_property": ["VASP, r²SCAN ground state with its core levels, 2 runs: 35 s (2 atoms, 9,216 k-points) and 6.5 min (12 atoms, 9×9×9 k-mesh, spin-polarised) on 16 vCPUs (AMD EPYC).", "VASP, r²SCAN ΔSCF core-level binding energy from a ground state and a core-hole run, 5 runs: from 7.2 min (36 atoms, 4×4×4 k-mesh) to 25 min (48 atoms, 4×4×4 k-mesh, spin-polarised) on 16 vCPUs, summing to 67 min.", "Together these used 20 vCPU-hours.", "Its runs, timed or not, include those on its reference."]}}